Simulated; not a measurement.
{"formula": "AuGe12Si16P3", "space_group": "P1", "property": "spin–orbit splittings at the band edges", "method": {"name": "r²SCAN with spin–orbit coupling", "program": "dft", "known_error": "In our tests on 11 semiconductors with no atom heavier than tellurium, r²SCAN's split-off energies were typically 5% under the measured ones (in Carrier and Wei, arXiv:cond-mat/0403409), while its gaps are usually too narrow, and its spin splittings have had only one test against measurement (Sakano et al., arXiv:1205.3005)."}, "notes": ["The bands, and so the gap, were made self-consistent with spin–orbit coupling, with no atom moved.", "Coordinates of k are in the reciprocal axes of the conventional cell.", "The remaining notes are on the crystal's structure and ground state.", "In an intermetallic compound, boride, carbide or silicide of a transition metal, the gap in r²SCAN can be too wide as well as too narrow."], "caution": "Some of these results are doubtful; see the notes after them.", "values": {"r²SCAN_gap_without_the_coupling_eV": 0.13, "r²SCAN_gap_with_the_coupling_eV": 0.11, "valence_top_at": "Γ", "conduction_bottom_at": "zone-boundary point k = (0.5, 0, 0)", "valence_split_off_energy_eV": 0.17, "valence_spin_splitting_meV": 0, "valence_spin_splitting_coefficient_α_eV_Å": 0.27, "conduction_spin_splitting_meV": 0, "conduction_spin_splitting_coefficient_α_eV_Å": 0.08}, "structure": {"cell": {"a": 6.746, "b": 10.312, "c": 10.318, "alpha": 81.79, "beta": 83.81, "gamma": 71.05}, "sites": [["Au", "1a", 0.0025, 0.0001, -0.0016], ["Ge", "1a", 0.3565, 0.8027, 0.343], ["Ge", "1a", 0.359, 0.6727, 0.7195], ["Ge", "1a", 0.3691, 0.29, 0.8486], ["Ge", "1a", 0.4895, 0.1846, 0.4176], ["Ge", "1a", 0.4971, 0.5624, 0.2954], ["Ge", "1a", 0.5029, 0.0498, 0.7939], ["Ge", "1a", 0.8637, 0.3545, 0.6553], ["Ge", "1a", 0.8649, 0.6155, 0.9112], ["Ge", "1a", 0.8811, 0.9842, 0.7858], ["Ge", "1a", 0.9808, 0.3756, 0.8658], ["Ge", "1a", 0.9876, 0.1196, 0.5964], ["Ge", "1a", 0.9906, 0.5025, 0.4829], ["Si", "1a", 0.361, 0.5525, 0.0918], ["Si", "1a", 0.3615, 0.0432, 0.5917], ["Si", "1a", 0.365, 0.1708, 0.2078], ["Si", "1a", 0.3664, 0.4212, 0.468], ["Si", "1a", 0.4885, 0.4334, 0.6723], ["Si", "1a", 0.4943, 0.8134, 0.5468], ["Si", "1a", 0.5002, 0.3178, 0.0473], ["Si", "1a", 0.5056, 0.9322, 0.1678], ["Si", "1a", 0.8647, 0.7353, 0.5346], ["Si", "1a", 0.8667, 0.1077, 0.3917], ["Si", "1a", 0.8702, 0.8585, 0.1607], ["Si", "1a", 0.8753, 0.479, 0.2786], ["Si", "1a", 0.9797, 0.8725, 0.3621], ["Si", "1a", 0.9799, 0.7556, 0.7336], ["Si", "1a", 0.9869, 0.6295, 0.1172], ["Si", "1a", 0.9895, 0.2511, 0.2258], ["P", "1a", 0.374, 0.9175, 0.9732], ["P", "1a", 0.4883, 0.6941, 0.9272], ["P", "1a", 0.8609, 0.2372, 0.0348]], "relaxed_in": "r²SCAN", "starting_structure": "a calculated one from the Open Quantum Materials Database"}, "ground_state": {"method": "r²SCAN", "program": "dft", "energy_above_hull_meV_per_atom": 72, "magnetic_order": "none"}, "notes_on_the_results": {"notes": ["r²SCAN's gap with the coupling, 0.11 eV, is well under HSE06's with spin–orbit coupling, 0.43, which can make the spin splittings many times too large.", "Without the coupling, the valence edge at Γ has three levels within 299 meV. With it, the second pair of levels there lies 122 meV lower than the first, and the third 358 meV lower. That fits one threefold level which the crystal field has split, with a split-off energy of 166 meV, though the levels' orbitals weren't examined.", "Without the coupling, the conduction edge isn't a threefold level that lies clear of the other bands, so it gets no split-off energy.", "Spins at the valence edge: the band's two branches lie within 1 meV of each other. Near Γ they part by 2αk, with a linear coefficient α of 0.27 eV Å roughly along [2 1 0] and next to nothing across it. The spins keep mostly to one axis, roughly along [3 −2 0]. Their component along it makes up 99% of their squared length, with each direction of k weighted by its splitting squared. Rashba's pattern makes up 54% of the spins' squared length, with the same weights.", "Spins at the conduction edge: the band's two branches lie within 1 meV of each other. Near the zone-boundary point k = (0.5, 0, 0) they part by 2αk, with a linear coefficient α of 0.08 eV Å roughly along [3 −3 1], under 0.05 roughly along [1 1 3], and next to nothing at right angles to both. The spins mix Rashba's pattern with Dresselhaus's. Their component along any one axis makes up at most 70% of their squared length, with each direction of k weighted by its splitting squared. Rashba's pattern makes up 49% of the spins' squared length, with the same weights.", "The remaining notes are on the crystal's structure and ground state.", "The ground state's band edges weren't searched for again with spin–orbit coupling, so its gap with that may be too wide."]}, "run_times": {"this_property": ["r²SCAN+SOC single point with band energies (32 atoms, 32 k-points, with a search for the band edges over many further k-points): 4.0 min on 16 vCPUs (AMD EPYC)."]}}